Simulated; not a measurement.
{"formula": "La3PtBi", "space_group": "Cmcm", "property": "orbital make-up of the electronic states", "method": {"name": "r²SCAN+rVV10, with Löwdin's projections of the states", "program": "our DFT code", "known_error": "In our tests on 61 crystals, our DFT code and VASP agreed within 0.05 eV on a centre and 1 point on a share nine times in ten, but another choice of orbitals often changes a share by 10 to 60% of itself, and typically moves a centre by 0.1 eV, or by 0.3 for an early metal's d and 0.7 for a metal's p."}, "notes": ["Our DFT code projects the states on free atoms' orbitals, made orthogonal by Löwdin's method, and our own script averages over energy, so counts and shares are approximate.", "A shell's centre is the mean energy of the middle 80% of its filled states, over all its element's atoms, and its marks are the means around their 10% and 90% points. Its count includes its share of the bonds, so a formally empty shell has one too.", "Energies are from the Fermi level, and states are counted down to −12 eV, or −17 for La 5d, Bi 6s and Bi 6p. A shell may have gaps between its marks, so its centre is a mean and needn't be a level. Weight in a distant band can pull a mark far out, and the centre too.", "Densities of states are of both spins, and are converged to about 5%, except beside narrow peaks and in dips. Those at the Fermi level are averaged over about 0.1 eV, so beside a steep edge they take in its tail.", "The rest of the states lies in shells that aren't named, such as most elements' outer s, or in no orbital, as between the atoms. Most metals' empty p shells aren't projected on, so their neighbours' counts and shares take in part of that weight.", "The d shell of La is wide enough to take in part of the neighbours' states, so its weight in the filled states and at the Fermi level can be too high.", "The f shell of La is empty in the free atom, so its count is mixed in from other states, and its weight in the filled states and at the Fermi level depends much on the projection.", "These states are calculated without spin–orbit coupling, which would split Bi 6p and Pt 5d.", "The remaining notes are on the crystal's structure and ground state.", "r²SCAN+rVV10 can give a metal moments that are too large, or that the real one lacks, and can choose the wrong order."], "values": {"filled_shells": {"La 5d": {"electrons_per_atom": 2.1, "centre_eV": -1.96, "lower_mark_eV": -4.6, "upper_mark_eV": -0.2}, "La 4f": {"electrons_per_atom": 0.2, "centre_eV": -1.88, "lower_mark_eV": -3.9, "upper_mark_eV": -0.1}, "Pt 5d": {"electrons_per_atom": 8.8, "centre_eV": -3.8, "lower_mark_eV": -4.1, "upper_mark_eV": -3.1}, "Bi 6s": {"electrons_per_atom": 1.6, "centre_eV": -10.76, "lower_mark_eV": -10.9, "upper_mark_eV": -10.4}, "Bi 6p": {"electrons_per_atom": 3.6, "centre_eV": -2.29, "lower_mark_eV": -3.4, "upper_mark_eV": -1.3}}, "states_at_the_fermi_level_per_eV_per_atom": 0.89, "mean_states_per_eV_per_atom_in_ranges_from_the_fermi_level": {"−1.5 to 0 eV": 0.54, "−0.3 to 0 eV": 1.0, "0 to 0.3 eV": 0.73, "0 to 1.5 eV": 1.09}, "shares_at_the_fermi_level_percent": {"La 5d": 70, "La 4f": 7, "Bi 6p": 6, "Pt 5d": 3, "the rest": 15}, "states_at_the_fermi_level_per_eV_per_atom_of_its_element": {"La 5d": 1.03, "La 4f": 0.1, "Pt 5d": 0.11, "Bi 6s": 0.02, "Bi 6p": 0.25}}, "structure": {"cell": {"a": 4.662, "b": 12.165, "c": 11.105}, "sites": [["La", "4c", 0, 0.0475, 0.25], ["La", "8f", 0, 0.3485, 0.0432], ["Pt", "4a", 0, 0, 0], ["Bi", "4c", 0, 0.7541, 0.25]], "relaxed_in": "r²SCAN+rVV10", "starting_structure": "a calculated one from the Open Quantum Materials Database"}, "ground_state": {"method": "r²SCAN+rVV10", "program": "our DFT code", "energy_above_hull_meV_per_atom": 59, "magnetic_order": "ferromagnetic", "kind_of_order_is_decided_in_this_method": false}, "notes_on_the_results": {"notes": ["Within 1.5 eV of the Fermi level the density of states, per eV and atom and averaged over about 0.1 eV, is highest (1.83) at +1.35 eV. Within 1.5 eV of the Fermi level it is lowest (0.012) at −1.30 eV.", "The remaining notes are on the crystal's structure and ground state.", "Another structure of this formula, one from Alexandria in space group Pnma, lies 48 meV per atom below the crystal."]}, "run_times": {"this_property": ["Our DFT code, r²SCAN+rVV10 single point with density of states (10 atoms, 256 k-points, 1,350-point k-mesh for the density of states, spin-polarised): 3.9 min on 16 vCPUs (Intel Xeon)."]}}